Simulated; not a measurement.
{"formula": "SnS", "space_group": "Pnma", "property": "lattice thermal conductivity", "of": {"temperature_K": 600}, "method": {"name": "the phonons' Boltzmann equation with three-phonon, four-phonon and isotope scattering, and wave-like tunnelling between branches, on forces from r²SCAN+rVV10", "program": "The DFT code, phono3py 4.13 and FourPhonon 1.3, with our own scripts for the force constants", "known_error": "In our test of r²SCAN+rVV10 near 300 K on 14 crystals of layers or chains, and none of molecules, it was typically a factor of 1.4 from the measured value, and mostly too high."}, "notes": ["The conductivity is a mean over directions, for the perfect lattice as it is at 0 K, whether or not that survives to this temperature.", "The force constants were fitted to the forces in 140 randomly displaced supercells, with Born charges found by perturbation theory with r²SCAN.", "The strongest bonds set the cubic forces' share, which says little of a loosely held atom.", "The carriers' medians are weighted by the heat that each mode carries, and that of the free path needn't be the product of the other two. These medians follow whichever modes still carry the heat, so more scattering can raise them.", "Branches are counted from the lowest at each wavevector.", "The phonons' mesh has 1,275 wavevectors, and a listed mode's share of the heat is that of all its equivalent wavevectors together. The modes nearest Γ also stand for the longer waves that the mesh misses, so their shares, and those of the lowest frequencies, depend on the mesh. The four-phonon rates are sampled at random, so the lifetime and share of a mode that is scattered mostly that way can be far off.", "Tunnelling between branches is in the conductivity, and is left out of the shares of the heat and of the medians. Tunnelling isn't calculated again for any figure in grains, with one isotope or without four-phonon scattering.", "The grains' walls are taken to scatter every phonon.", "Wavevectors q are in the reciprocal axes of the conventional cell.", "The values leave out spin–orbit coupling."], "caution": "Some of these results are doubtful; see the notes after them.", "values": {"conductivity_W_per_m_K": 1.2, "conductivity_by_axis_W_per_m_K": {"a": null, "b": 2.0, "c": null}, "isotopically_pure_conductivity_W_per_m_K": 1.2, "conductivity_in_100_nm_grains_W_per_m_K": 1.0, "lattice_thermal_diffusivity_mm2_per_s": 0.73, "isochoric_heat_capacity_MJ_per_m3_K": 1.66, "heat_carriers": {"median_free_path_nm": 5.8, "median_speed_km_per_s": 1.7, "median_lifetime_ps": 3.7, "percent_of_heat_capacity_that_carries_half_the_heat": 2.5}, "frequency_below_which_heat_is_carried_cm-1": {"50%": 45, "90%": 108}, "percent_of_heat_by_frequency_cm-1": {"0 to 25": 26, "25 to 50": 29, "50 to 75": 20, "75 to 100": 12, "100 to 125": 4, "125 to 150": 0, "150 to 175": 0, "175 to 200": 3, "200 to 225": 3, "over 225": 3}, "percent_of_heat_by_branch": {"1": 20, "2": 17, "3": 17, "4": 4, "5": 8, "6": 6, "7 to 24": 28}, "modes_that_carry_the_most_heat": [{"branch": 3, "at": "q = (0, 1/17, 0)", "equivalent_wavevectors": 2, "frequency_cm-1": 20, "speed_km_per_s": 4.0, "lifetime_ps": 34, "percent_of_heat": 2.9}, {"branch": 3, "at": "q = (0, 1/17, 1/15)", "equivalent_wavevectors": 4, "frequency_cm-1": 29, "speed_km_per_s": 3.9, "lifetime_ps": 13, "percent_of_heat": 1.9}, {"branch": 3, "at": "q = (0, 0, 1/15)", "equivalent_wavevectors": 2, "frequency_cm-1": 14, "speed_km_per_s": 2.7, "lifetime_ps": 48, "percent_of_heat": 1.9}, {"branch": 2, "at": "q = (0, 1/17, 0)", "equivalent_wavevectors": 2, "frequency_cm-1": 13, "speed_km_per_s": 2.5, "lifetime_ps": 51, "percent_of_heat": 1.8}, {"branch": 3, "at": "q = (1/5, 1/17, 1/15)", "equivalent_wavevectors": 8, "frequency_cm-1": 34, "speed_km_per_s": 3.5, "lifetime_ps": 7.1, "percent_of_heat": 1.6}, {"branch": 2, "at": "q = (0, 0, 1/15)", "equivalent_wavevectors": 2, "frequency_cm-1": 13, "speed_km_per_s": 2.5, "lifetime_ps": 40, "percent_of_heat": 1.3}, {"branch": 1, "at": "q = (1/5, 1/17, 1/15)", "equivalent_wavevectors": 8, "frequency_cm-1": 15, "speed_km_per_s": 2.0, "lifetime_ps": 17, "percent_of_heat": 1.3}, {"branch": 3, "at": "q = (1/5, 1/17, 0)", "equivalent_wavevectors": 4, "frequency_cm-1": 28, "speed_km_per_s": 3.5, "lifetime_ps": 8.8, "percent_of_heat": 1.1}], "heat_capacity_weighted_anharmonic_linewidth_percent_of_frequency": 5.1, "cubic_forces_at_classical_thermal_displacements_percent_of_harmonic": 30, "four_phonon_percent_of_heat_carrying_phonons_scattering": 18, "tunnelling_percent_of_conductivity": 13}, "structure": {"cell": {"a": 11.177, "b": 3.956, "c": 4.444}, "sites": [["Sn", "4c", 0.1186, 0.25, 0.1289], ["S", "4c", 0.3501, 0.25, 0.0154]], "relaxed_in": "r²SCAN+rVV10", "starting_structure": "a measured one from the Crystallography Open Database"}, "measured": ["The measured thermal conductivity of the lattice is 2.42 W/(m K), a mean over the three axes, at 300 K, by the light flash method, on single crystals (Lanigan-Atkins et al., Nature Communications, 2020).", "Defects scatter too, so a real sample's value tends to lie below a perfect crystal's."], "ground_state": {"method": "r²SCAN+rVV10", "program": "dft", "energy_above_hull_meV_per_atom": 0, "magnetic_order": "none"}, "notes_on_the_results": {"notes": ["The lowest value by direction isn't settled, since much of it is tunnelling between modes, which this method overestimates across weakly bound layers or chains. So only the highest counts as a value.", "The conductivity would be 23% higher without four-phonon scattering, and 3% lower in the relaxation-time approximation.", "Our own correction for the longest sound waves, which phono3py's mesh samples poorly, gives 8% of the conductivity.", "At 600 K its phonons are strongly damped. Heat then also shifts their frequencies, which is left out, and can change the value by a third or more.", "A separate calculation of its harmonic spectrum, by frozen waves, found no imaginary mode at its own wavevectors.", "The remaining notes are on the crystal's structure and ground state.", "At its size, the gap in r²SCAN+rVV10 is typically 20 to 40% too narrow, by our tests, and can be under half the real one."]}, "run_times": {"this_property": ["Drawing of randomly displaced supercells: 1 s on 4 vCPUs (Intel Xeon).", "r²SCAN+rVV10 single point, 116 runs: from 11 s (24 atoms, 16 k-points) to 55 s (40 atoms, 10 k-points) on 16 vCPUs, summing to 62 min.", "r²SCAN+rVV10 single point, 28 runs (24 atoms, 12 k-points): 43 to 64 s each on 4 vCPUs, summing to 24 min.", "r²SCAN DFPT permittivity and Born charges with their ground state (8 atoms, 120 k-points, 1,024-point k-mesh for the field's response in a reduced basis): 3.4 min on 16 vCPUs (AMD EPYC).", "phono3py and FourPhonon, phonon Boltzmann transport with three-phonon scattering and randomly sampled four-phonon processes, after a fit of force constants to given forces (8 atoms, 1,275 three-phonon q-points): 3.9 min on 16 vCPUs (Intel Xeon).", "Together these used 20 vCPU-hours."]}}